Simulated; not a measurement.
{"formula": "EuZnCl4", "space_group": "I4_1/a", "property": "refractive index and optical absorption", "method": {"name": "r²SCAN+rVV10 by independent particles, moved to HSE06's gap, without excitons, local fields, phonons or spin–orbit coupling", "program": "dft", "known_error": "We have no test on magnets, and in our tests on 54 other crystals with direct gaps over 1.2 eV, it missed the refractive index measured below the gap by 3% on average."}, "notes": ["The onsets share the error of HSE06's gap. In our tests on three rock-salt chalcogenides of divalent europium, HSE06's gap was 1 to 1.5 eV narrower than the measured one, and we have no test on its other compounds.", "The remaining notes are on the crystal's structure and ground state.", "r²SCAN can make the volume of a compound of divalent Eu 5% too small.", "r²SCAN puts europium's filled 4f states too high, so the real gap may be much wider than r²SCAN's.", "r²SCAN+rVV10 can choose the wrong magnetic order, or give one to a crystal that really has none."], "caution": "Some of these results are doubtful; see the notes after them.", "structure": {"origin_choice": 2, "cell": {"a": 6.442, "c": 14.126}, "sites": [["Eu", "4a", 0, 0.25, 0.125], ["Zn", "4b", 0, 0.25, 0.625], ["Cl", "16f", 0.1592, 0.0092, 0.2923]], "relaxed_in": "r²SCAN+rVV10", "starting_structure": "a calculated one, made by putting other elements into a structure from the Materials Project or the Crystallography Open Database and relaxing it with the learned potential PET-OMat"}, "values": {"refractive_index_at_long_wavelengths": 1.78, "electronic_permittivity": 3.17, "refractive_index_at_589_nm": 1.81, "refractive_index_at_589_nm_by_polarisation": {"across c": 1.82, "along c": 1.8}, "birefringence_at_long_wavelengths": 0.015, "birefringence_at_589_nm": 0.018, "abbe_number": 29, "onset_of_direct_absorption_at_1_per_μm_eV": 3.45, "onset_above_band_gap_eV": 0.11, "onset_of_direct_absorption_at_10_per_μm_eV": 4.91, "direct_absorption_at_589_nm_per_μm": 0, "efficiency_of_an_ideal_solar_cell_0.5_μm_thick_by_direct_absorption_percent": 1.5}, "ground_state": {"method": "r²SCAN+rVV10", "program": "dft", "energy_above_hull_meV_per_atom": 9, "magnetic_order": "ferromagnetic", "kind_of_order_is_decided_in_this_method": false}, "notes_on_the_results": {"notes": ["Every transition is moved up by 2.12 eV, which makes the least direct gap 3.36 eV, as in HSE06. The band gap in HSE06 is 3.34 eV, and without phonons nothing is absorbed between the two.", "The transition across r²SCAN+rVV10's least direct gap, at Γ, is weak: its Kane energy 2|p|²/m is 0.07 eV, as a mean over polarisations (0.10 across c and 0.01 along c). That is summed over the 13 transitions within about 0.03 eV of the lowest. No transition at that point up to 3.0 eV higher has a mean Kane energy of 1 eV.", "The polarisations' onsets lie close together: their spread, from where one reaches 1 per μm to where all do, is 0.04 eV.", "Up to 10 eV, the mean ε₂, smoothed by 0.1 eV, has peaks of 0.73 at 3.8 eV, 0.46 at 4.3 eV and 0.83 at 5.1 eV.", "The shift exceeds the gap that it corrects, so the strength of the absorption near the edge is uncertain. Where that absorption is strong, the index is uncertain too, even at long wavelengths. In a magnet one shift for all transitions is crude, and those within an ion's own shell, which colour many such crystals, are missing. r²SCAN+rVV10 misplaces the f levels of Eu, so the transitions from or to them are unreliable.", "The remaining notes are on the crystal's structure and ground state.", "The magnetic order is undecided, since the lowest states are too close to rank with confidence."]}, "run_times": {"this_property": ["HSE06 single point with band energies (12 atoms, 32 k-points, bands at 4 k-points, spin-polarised): 38 s on 16 vCPUs (AMD EPYC).", "r²SCAN+rVV10 single point with independent-particle optics (12 atoms, 128 k-points, 142 bands, k·p interpolation between the k-points, spin-polarised): 51 s on 16 vCPUs (Intel Xeon).", "r²SCAN+rVV10 single point with independent-particle optics (12 atoms, 128 k-points, 1 k-point for the optics, 43 empty bands, spin-polarised): 54 s on 16 vCPUs (Intel Xeon).", "Together these used 38 vCPU-minutes."]}}